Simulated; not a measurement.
{"formula": "La8IrPt2C", "space_group": "P2/m", "property": "Bader charges", "method": {"name": "r²SCAN, with Bader's analysis of the density", "program": "our DFT code", "known_error": "In our tests on over 100 crystals, our DFT code's and VASP's mean charges of an element differed by 0.01 e in the median, and by about 0.3 e at most, in perchlorates, where our DFT code's match a calculation with all the electrons."}, "notes": ["Sites are numbered by element in the order of the structure's list, and are given only where an element's atoms differ by 0.05 e or more.", "A Bader charge is not an oxidation state: in a salt it's usually smaller, and in an alloy it also counts how the atoms share the space.", "Our own script averages the atoms' charges, and gives any maximum of the density on a bond between two like atoms of a non-metal or metalloid to those atoms.", "Electrons between the atoms, as in an electride, count as an atom's unless the density has a maximum there.", "The values leave out spin–orbit coupling."], "values": {"mean_charges_e": {"La": 1.08, "Ir": -2.35, "Pt": -2.12, "C": -2.08}, "charges_of_unlike_sites_e": {"La1": 1.14, "La2": 0.9, "La3": 1.15}, "mean_basin_volumes_Å3": {"La": 31.5, "Ir": 40.4, "Pt": 38.4, "C": 20.2}}, "structure": {"cell": {"a": 6.764, "b": 8.347, "c": 6.907, "beta": 91.3}, "sites": [["La", "2m", 0.2774, 0, 0.3242], ["La", "2n", 0.2648, 0.5, 0.2982], ["La", "4o", 0.2067, 0.2695, 0.8343], ["Ir", "1a", 0, 0, 0], ["Pt", "2l", 0.5, 0.2574, 0.5], ["C", "1b", 0, 0.5, 0]], "relaxed_in": "r²SCAN", "starting_structure": "a calculated one from the Alexandria database"}, "ground_state": {"method": "r²SCAN", "program": "our DFT code", "energy_above_hull_meV_per_atom": 84, "magnetic_order": "none"}, "run_times": {"this_property": ["Our DFT code, r²SCAN single point with Bader charges (12 atoms, 240 k-points): 38 s on 16 vCPUs (Intel Xeon)."]}}